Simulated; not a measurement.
{"series": "H, at the vacancy that N274 leaves in a stack of Si₃N₄ on the polar faces of Al₀.₂₅Ga₀.₇₅N, and in stacks of the same bonding, by the channel's share of Al", "what_changes": "the channel's share of Al", "about": "These values are gathered from the members' own records, and the series may have further members that aren't given here. A pair of members is compared in the methods that have both. The methods disagree on it if two put it in opposite orders, each by more than any stated margin, and it's otherwise too close to tell if one is within that margin. Signs are counted likewise. A percentage is null where the mean size is within the margin. Agreement between methods doesn't show that they're right.", "quantities": [{"quantity": "the binding energy against the free atoms or radicals, in eV, with the Fermi level at mid-gap in the material that each member names", "methods_and_checks": [{"for": ["0%: a vacancy of N, with GaN"], "about": "Plane-wave PAW DFT, with waves that fade out about a cutoff of 510 eV and end at 561, the one k-point (¼, ¼, ¼) and 0.01 eV of Gaussian smearing. The meta-GGA r²SCAN and the screened hybrid HSE06 each relaxed all the atoms, at a fixed lattice. The learned potential PET-MAD proposed the forms. Each defect is in its lowest held charge, and a group such as OH is whole unless a note says otherwise. A layer's band edges are calculated apart, in the same functional on a k-mesh, and lined up by the potential at its inner atoms. They are the bulk material's, and lack a thin layer's confinement, though a monolayer's are those of the lone sheet. A crystal's have r²SCAN's shift from spin–orbit coupling, which nothing else has, and a glass's lie in the tails of its bands. Against 10 measured activation energies of H₂'s reaction with dangling bonds and of the H's loss, with zero-point terms, HSE06 was 0.35 eV off on average (16% of their size). That missed our marks, but beat predicting no change between like cases. The others' mean misses were: HISS 0.36 eV (17%), r²SCAN 0.39 eV (18%). At the Si and Ge of a channel, its barriers counted from H₂ in the gas were on average 0.33 eV too low (21%), and its energies to free an H atom 0.48 eV too high (18%). Some of the measured barriers count from H₂ dissolved in the oxide, which could move that first error by 0.1 eV (6%) either way. Those are all in Si, SiGe, SiC or SiO₂, and no other material's, passivant's or step's energy was checked. r²SCAN's anharmonic X–H stretches were on average 2.6% from 12 measured ones, some of them on free surfaces. That failed our check, as it did no better between like cases than predicting no change. Against 10 measured levels of dangling bonds at Si and SiC under SiO₂, HSE06 was 0.58 eV off on average (28% of the gap). That failed our check, as it did no better between like cases than predicting no change. On Si its +1/0 levels were on average 0.31 eV too low (28%), and its 0/−1 levels 0.13 eV too high (12%). On SiC those of a C adatom over a second-layer C, which may not be the measured centre, were 2.01 eV too high (62%). On the hollow site, which was tried afterwards, its +1/0 level was 0.43 eV too low (13%), and its 0/−1 level 0.92 eV too high (28%). Against 46 measured levels of main-group defects in bulk crystals, placed in the middle of such stacks' channels, HSE06 gave a value for 43, and was 0.13 eV off on average (7% of the gap). That missed our marks, but beat predicting no change between like cases. Against 24 measured levels of transition metals placed likewise, HSE06 was 0.18 eV off on average (13% of the gap). That passed our check. Against 9 measured levels in insulators, which are less surely assigned, HSE06 gave a value for 7, and was 0.54 eV off on average (8% of the insulator's calculated gap), mostly too low. That missed our marks, but beat predicting no change between like cases. Against 36 measured valence offsets at insulators, HSE06 was 0.73 eV off on average (36% of their size), mostly too low. That missed our marks, but beat predicting no change between like cases. HSE06's isotropic hyperfine couplings were a median of 22% from 9 measured ones. That missed our marks, but beat predicting no change between like cases. For Si₃N₄ on the polar faces of GaN, the HSE06 barrier for holes from amorphous Si₃N₄ into GaN, at its (0001) face, is 0.10 eV (23%) over the median of 4 laboratories' measurements, which span 1.6 eV. For Si₃N₄ on the polar faces of GaN, the HSE06 barrier for holes from GaN into amorphous Si₃N₄, at its (000-1) face, is 0.51 eV (11% of the latter layer's calculated gap) under the median of 2 laboratories' measurements. At the nitride's K centre (a dangling bond on Si with three N behind it), HSE06 had the neutral's spin on that Si, as measured, at 6 of 6 sites, and the measured negative U at 2 of 6 sites (with no value at 1). The mean of its two levels was 1.22 eV too low (27% of the gap). This is no independent check. "}, {"for": ["25%: a vacancy of N, with Al₀.₂₅Ga₀.₇₅N"], "about": "Plane-wave PAW DFT, with waves that fade out about a cutoff of 510 eV and end at 561, the one k-point (¼, ¼, ¼) and 0.01 eV of Gaussian smearing. The meta-GGA r²SCAN and the screened hybrid HSE06 each relaxed all the atoms, at a fixed lattice. The learned potential PET-MAD proposed the forms. Each defect is in its lowest held charge, and a group such as OH is whole unless a note says otherwise. A layer's band edges are calculated apart, in the same functional on a k-mesh, and lined up by the potential at its inner atoms. They are the bulk material's, and lack a thin layer's confinement, though a monolayer's are those of the lone sheet. A crystal's have r²SCAN's shift from spin–orbit coupling, which nothing else has, and a glass's lie in the tails of its bands. Against 10 measured activation energies of H₂'s reaction with dangling bonds and of the H's loss, with zero-point terms, HSE06 was 0.35 eV off on average (16% of their size). That missed our marks, but beat predicting no change between like cases. The others' mean misses were: HISS 0.36 eV (17%), r²SCAN 0.39 eV (18%). At the Si and Ge of a channel, its barriers counted from H₂ in the gas were on average 0.33 eV too low (21%), and its energies to free an H atom 0.48 eV too high (18%). Some of the measured barriers count from H₂ dissolved in the oxide, which could move that first error by 0.1 eV (6%) either way. Those are all in Si, SiGe, SiC or SiO₂, and no other material's, passivant's or step's energy was checked. r²SCAN's anharmonic X–H stretches were on average 2.6% from 12 measured ones, some of them on free surfaces. That failed our check, as it did no better between like cases than predicting no change. Against 10 measured levels of dangling bonds at Si and SiC under SiO₂, HSE06 was 0.58 eV off on average (28% of the gap). That failed our check, as it did no better between like cases than predicting no change. On Si its +1/0 levels were on average 0.31 eV too low (28%), and its 0/−1 levels 0.13 eV too high (12%). On SiC those of a C adatom over a second-layer C, which may not be the measured centre, were 2.01 eV too high (62%). On the hollow site, which was tried afterwards, its +1/0 level was 0.43 eV too low (13%), and its 0/−1 level 0.92 eV too high (28%). Against 46 measured levels of main-group defects in bulk crystals, placed in the middle of such stacks' channels, HSE06 gave a value for 43, and was 0.13 eV off on average (7% of the gap). That missed our marks, but beat predicting no change between like cases. Against 24 measured levels of transition metals placed likewise, HSE06 was 0.18 eV off on average (13% of the gap). That passed our check. Against 9 measured levels in insulators, which are less surely assigned, HSE06 gave a value for 7, and was 0.54 eV off on average (8% of the insulator's calculated gap), mostly too low. That missed our marks, but beat predicting no change between like cases. Against 36 measured valence offsets at insulators, HSE06 was 0.73 eV off on average (36% of their size), mostly too low. That missed our marks, but beat predicting no change between like cases. HSE06's isotropic hyperfine couplings were a median of 22% from 9 measured ones. That missed our marks, but beat predicting no change between like cases. For Si₃N₄ on the polar faces of Al₀.₂₅Ga₀.₇₅N, the HSE06 barrier for holes from Al₀.₂₅Ga₀.₇₅N into amorphous Si₃N₄, at its (0001) face, is 0.83 eV (19% of the latter layer's calculated gap) under one laboratory's measurement. For Si₃N₄ on the polar faces of Al₀.₂₅Ga₀.₇₅N, the HSE06 barrier for electrons from Al₀.₂₅Ga₀.₇₅N into amorphous Si₃N₄, at its (0001) face, is 0.70 eV (94%) over one laboratory's measurement. At the nitride's K centre (a dangling bond on Si with three N behind it), HSE06 had the neutral's spin on that Si, as measured, at 6 of 6 sites, and the measured negative U at 2 of 6 sites (with no value at 1). The mean of its two levels was 1.22 eV too low (27% of the gap). This is no independent check. "}], "members": [{"member": "0%: a vacancy of N, with GaN", "note": "At mid-gap HSE06 has the charge +1 when bare, and +2 with the passivant. In HSE06's charge +2 the passivant has left the vacancy's neighbours, and bonds only to N1. The vacancy has itself moved or spread, so that charge's energies and levels include a rearrangement. In HSE06's charge +1 the passivant has left the vacancy's neighbours, and bonds only to N244. That charge's energies and levels are those of the open vacancy with the passivant beside it. In HSE06's charge 0 the passivant has left the vacancy's neighbours, and bonds only to N244. That charge's energies and levels are those of the open vacancy with the passivant beside it. This site's other passivants may count from the higher form, so their energies needn't compare with these. Bare: In charge +1, as in the passivated +2, N251 has passed from Si226 to Si192, and Si187 has bonded to Si226. The levels with +1 include that rebonding.", "HSE06": 3.79, "HISS": 3.79, "r²SCAN": 3.66}, {"member": "25%: a vacancy of N, with Al₀.₂₅Ga₀.₇₅N", "note": "At mid-gap HSE06 has the charge +1 when bare, and +2 with the passivant. In HSE06's charge +2 the passivant has left the vacancy's neighbours, and bonds only to N1. The vacancy has itself moved or spread, so that charge's energies and levels include a rearrangement. In HSE06's charge +1 the passivant has left the vacancy's neighbours, and bonds only to N244. That charge's energies and levels are those of the open vacancy with the passivant beside it. In HSE06's charge 0 the passivant has left the vacancy's neighbours, and bonds only to N244. That charge's energies and levels are those of the open vacancy with the passivant beside it. This site's other passivants may count from the higher form, so their energies needn't compare with these.", "HSE06": 3.6, "HISS": 3.6, "r²SCAN": 3.46}], "agreement": {"margin": 0.05, "all methods": {"on_each_member's_sign": {"agree": 2, "disagree": 0}, "on_each_pair's_order": {"agree": 1, "disagree": 0}}, "HISS against HSE06": {"on_each_member's_sign": {"agree": 2, "disagree": 0}, "on_each_pair's_order": {"agree": 1, "disagree": 0}, "mean_difference": 0.0, "mean_absolute_difference_as_percent_of_the_mean_size": 0.0, "mean_absolute_difference_in_changes_between_members_as_percent_of_their_mean_size": 0.0}, "r²SCAN against HSE06": {"on_each_member's_sign": {"agree": 2, "disagree": 0}, "on_each_pair's_order": {"agree": 1, "disagree": 0}, "mean_difference": -0.135, "mean_absolute_difference_as_percent_of_the_mean_size": 3.7, "mean_absolute_difference_in_changes_between_members_as_percent_of_their_mean_size": 5.3}}}, {"quantity": "the energy that passivation takes up, in eV, with atoms exchanged with their elements and the Fermi level at mid-gap in the material that each member names", "methods_and_checks": [{"for": ["0%: a vacancy of N, with GaN"], "about": "Plane-wave PAW DFT, with waves that fade out about a cutoff of 510 eV and end at 561, the one k-point (¼, ¼, ¼) and 0.01 eV of Gaussian smearing. The meta-GGA r²SCAN and the screened hybrid HSE06 each relaxed all the atoms, at a fixed lattice. The learned potential PET-MAD proposed the forms. Each defect is in its lowest held charge, and a group such as OH is whole unless a note says otherwise. A layer's band edges are calculated apart, in the same functional on a k-mesh, and lined up by the potential at its inner atoms. They are the bulk material's, and lack a thin layer's confinement, though a monolayer's are those of the lone sheet. A crystal's have r²SCAN's shift from spin–orbit coupling, which nothing else has, and a glass's lie in the tails of its bands. Against 10 measured activation energies of H₂'s reaction with dangling bonds and of the H's loss, with zero-point terms, HSE06 was 0.35 eV off on average (16% of their size). That missed our marks, but beat predicting no change between like cases. The others' mean misses were: HISS 0.36 eV (17%), r²SCAN 0.39 eV (18%). At the Si and Ge of a channel, its barriers counted from H₂ in the gas were on average 0.33 eV too low (21%), and its energies to free an H atom 0.48 eV too high (18%). Some of the measured barriers count from H₂ dissolved in the oxide, which could move that first error by 0.1 eV (6%) either way. Those are all in Si, SiGe, SiC or SiO₂, and no other material's, passivant's or step's energy was checked. r²SCAN's anharmonic X–H stretches were on average 2.6% from 12 measured ones, some of them on free surfaces. That failed our check, as it did no better between like cases than predicting no change. Against 10 measured levels of dangling bonds at Si and SiC under SiO₂, HSE06 was 0.58 eV off on average (28% of the gap). That failed our check, as it did no better between like cases than predicting no change. On Si its +1/0 levels were on average 0.31 eV too low (28%), and its 0/−1 levels 0.13 eV too high (12%). On SiC those of a C adatom over a second-layer C, which may not be the measured centre, were 2.01 eV too high (62%). On the hollow site, which was tried afterwards, its +1/0 level was 0.43 eV too low (13%), and its 0/−1 level 0.92 eV too high (28%). Against 46 measured levels of main-group defects in bulk crystals, placed in the middle of such stacks' channels, HSE06 gave a value for 43, and was 0.13 eV off on average (7% of the gap). That missed our marks, but beat predicting no change between like cases. Against 24 measured levels of transition metals placed likewise, HSE06 was 0.18 eV off on average (13% of the gap). That passed our check. Against 9 measured levels in insulators, which are less surely assigned, HSE06 gave a value for 7, and was 0.54 eV off on average (8% of the insulator's calculated gap), mostly too low. That missed our marks, but beat predicting no change between like cases. Against 36 measured valence offsets at insulators, HSE06 was 0.73 eV off on average (36% of their size), mostly too low. That missed our marks, but beat predicting no change between like cases. HSE06's isotropic hyperfine couplings were a median of 22% from 9 measured ones. That missed our marks, but beat predicting no change between like cases. For Si₃N₄ on the polar faces of GaN, the HSE06 barrier for holes from amorphous Si₃N₄ into GaN, at its (0001) face, is 0.10 eV (23%) over the median of 4 laboratories' measurements, which span 1.6 eV. For Si₃N₄ on the polar faces of GaN, the HSE06 barrier for holes from GaN into amorphous Si₃N₄, at its (000-1) face, is 0.51 eV (11% of the latter layer's calculated gap) under the median of 2 laboratories' measurements. At the nitride's K centre (a dangling bond on Si with three N behind it), HSE06 had the neutral's spin on that Si, as measured, at 6 of 6 sites, and the measured negative U at 2 of 6 sites (with no value at 1). The mean of its two levels was 1.22 eV too low (27% of the gap). This is no independent check. "}, {"for": ["25%: a vacancy of N, with Al₀.₂₅Ga₀.₇₅N"], "about": "Plane-wave PAW DFT, with waves that fade out about a cutoff of 510 eV and end at 561, the one k-point (¼, ¼, ¼) and 0.01 eV of Gaussian smearing. The meta-GGA r²SCAN and the screened hybrid HSE06 each relaxed all the atoms, at a fixed lattice. The learned potential PET-MAD proposed the forms. Each defect is in its lowest held charge, and a group such as OH is whole unless a note says otherwise. A layer's band edges are calculated apart, in the same functional on a k-mesh, and lined up by the potential at its inner atoms. They are the bulk material's, and lack a thin layer's confinement, though a monolayer's are those of the lone sheet. A crystal's have r²SCAN's shift from spin–orbit coupling, which nothing else has, and a glass's lie in the tails of its bands. Against 10 measured activation energies of H₂'s reaction with dangling bonds and of the H's loss, with zero-point terms, HSE06 was 0.35 eV off on average (16% of their size). That missed our marks, but beat predicting no change between like cases. The others' mean misses were: HISS 0.36 eV (17%), r²SCAN 0.39 eV (18%). At the Si and Ge of a channel, its barriers counted from H₂ in the gas were on average 0.33 eV too low (21%), and its energies to free an H atom 0.48 eV too high (18%). Some of the measured barriers count from H₂ dissolved in the oxide, which could move that first error by 0.1 eV (6%) either way. Those are all in Si, SiGe, SiC or SiO₂, and no other material's, passivant's or step's energy was checked. r²SCAN's anharmonic X–H stretches were on average 2.6% from 12 measured ones, some of them on free surfaces. That failed our check, as it did no better between like cases than predicting no change. Against 10 measured levels of dangling bonds at Si and SiC under SiO₂, HSE06 was 0.58 eV off on average (28% of the gap). That failed our check, as it did no better between like cases than predicting no change. On Si its +1/0 levels were on average 0.31 eV too low (28%), and its 0/−1 levels 0.13 eV too high (12%). On SiC those of a C adatom over a second-layer C, which may not be the measured centre, were 2.01 eV too high (62%). On the hollow site, which was tried afterwards, its +1/0 level was 0.43 eV too low (13%), and its 0/−1 level 0.92 eV too high (28%). Against 46 measured levels of main-group defects in bulk crystals, placed in the middle of such stacks' channels, HSE06 gave a value for 43, and was 0.13 eV off on average (7% of the gap). That missed our marks, but beat predicting no change between like cases. Against 24 measured levels of transition metals placed likewise, HSE06 was 0.18 eV off on average (13% of the gap). That passed our check. Against 9 measured levels in insulators, which are less surely assigned, HSE06 gave a value for 7, and was 0.54 eV off on average (8% of the insulator's calculated gap), mostly too low. That missed our marks, but beat predicting no change between like cases. Against 36 measured valence offsets at insulators, HSE06 was 0.73 eV off on average (36% of their size), mostly too low. That missed our marks, but beat predicting no change between like cases. HSE06's isotropic hyperfine couplings were a median of 22% from 9 measured ones. That missed our marks, but beat predicting no change between like cases. For Si₃N₄ on the polar faces of Al₀.₂₅Ga₀.₇₅N, the HSE06 barrier for holes from Al₀.₂₅Ga₀.₇₅N into amorphous Si₃N₄, at its (0001) face, is 0.83 eV (19% of the latter layer's calculated gap) under one laboratory's measurement. For Si₃N₄ on the polar faces of Al₀.₂₅Ga₀.₇₅N, the HSE06 barrier for electrons from Al₀.₂₅Ga₀.₇₅N into amorphous Si₃N₄, at its (0001) face, is 0.70 eV (94%) over one laboratory's measurement. At the nitride's K centre (a dangling bond on Si with three N behind it), HSE06 had the neutral's spin on that Si, as measured, at 6 of 6 sites, and the measured negative U at 2 of 6 sites (with no value at 1). The mean of its two levels was 1.22 eV too low (27% of the gap). This is no independent check. "}], "members": [{"member": "0%: a vacancy of N, with GaN", "note": "At mid-gap HSE06 has the charge +1 when bare, and +2 with the passivant. In HSE06's charge +2 the passivant has left the vacancy's neighbours, and bonds only to N1. The vacancy has itself moved or spread, so that charge's energies and levels include a rearrangement. In HSE06's charge +1 the passivant has left the vacancy's neighbours, and bonds only to N244. That charge's energies and levels are those of the open vacancy with the passivant beside it. In HSE06's charge 0 the passivant has left the vacancy's neighbours, and bonds only to N244. That charge's energies and levels are those of the open vacancy with the passivant beside it. This site's other passivants may count from the higher form, so their energies needn't compare with these. Bare: In charge +1, as in the passivated +2, N251 has passed from Si226 to Si192, and Si187 has bonded to Si226. The levels with +1 include that rebonding.", "HSE06": -1.53, "HISS": -1.52, "r²SCAN": -1.32}, {"member": "25%: a vacancy of N, with Al₀.₂₅Ga₀.₇₅N", "note": "At mid-gap HSE06 has the charge +1 when bare, and +2 with the passivant. In HSE06's charge +2 the passivant has left the vacancy's neighbours, and bonds only to N1. The vacancy has itself moved or spread, so that charge's energies and levels include a rearrangement. In HSE06's charge +1 the passivant has left the vacancy's neighbours, and bonds only to N244. That charge's energies and levels are those of the open vacancy with the passivant beside it. In HSE06's charge 0 the passivant has left the vacancy's neighbours, and bonds only to N244. That charge's energies and levels are those of the open vacancy with the passivant beside it. This site's other passivants may count from the higher form, so their energies needn't compare with these.", "HSE06": -1.34, "HISS": -1.34, "r²SCAN": -1.12}], "agreement": {"margin": 0.05, "all methods": {"on_each_member's_sign": {"agree": 2, "disagree": 0}, "on_each_pair's_order": {"agree": 1, "disagree": 0}}, "HISS against HSE06": {"on_each_member's_sign": {"agree": 2, "disagree": 0}, "on_each_pair's_order": {"agree": 1, "disagree": 0}, "mean_difference": 0.005, "mean_absolute_difference_as_percent_of_the_mean_size": 0.3, "mean_absolute_difference_in_changes_between_members_as_percent_of_their_mean_size": 5.3}, "r²SCAN against HSE06": {"on_each_member's_sign": {"agree": 2, "disagree": 0}, "on_each_pair's_order": {"agree": 1, "disagree": 0}, "mean_difference": 0.215, "mean_absolute_difference_as_percent_of_the_mean_size": 15.0, "mean_absolute_difference_in_changes_between_members_as_percent_of_their_mean_size": 5.3}}}, {"quantity": "the level +2/+1 with the passivant, in eV over the valence edge of the material that each member names", "methods_and_checks": [{"for": ["0%: a vacancy of N, with GaN"], "about": "Plane-wave PAW DFT, with waves that fade out about a cutoff of 510 eV and end at 561, the one k-point (¼, ¼, ¼) and 0.01 eV of Gaussian smearing. The meta-GGA r²SCAN and the screened hybrid HSE06 each relaxed all the atoms, at a fixed lattice. The learned potential PET-MAD proposed the forms. Each defect is in its lowest held charge, and a group such as OH is whole unless a note says otherwise. A layer's band edges are calculated apart, in the same functional on a k-mesh, and lined up by the potential at its inner atoms. They are the bulk material's, and lack a thin layer's confinement, though a monolayer's are those of the lone sheet. A crystal's have r²SCAN's shift from spin–orbit coupling, which nothing else has, and a glass's lie in the tails of its bands. Against 10 measured activation energies of H₂'s reaction with dangling bonds and of the H's loss, with zero-point terms, HSE06 was 0.35 eV off on average (16% of their size). That missed our marks, but beat predicting no change between like cases. The others' mean misses were: HISS 0.36 eV (17%), r²SCAN 0.39 eV (18%). At the Si and Ge of a channel, its barriers counted from H₂ in the gas were on average 0.33 eV too low (21%), and its energies to free an H atom 0.48 eV too high (18%). Some of the measured barriers count from H₂ dissolved in the oxide, which could move that first error by 0.1 eV (6%) either way. Those are all in Si, SiGe, SiC or SiO₂, and no other material's, passivant's or step's energy was checked. r²SCAN's anharmonic X–H stretches were on average 2.6% from 12 measured ones, some of them on free surfaces. That failed our check, as it did no better between like cases than predicting no change. Against 10 measured levels of dangling bonds at Si and SiC under SiO₂, HSE06 was 0.58 eV off on average (28% of the gap). That failed our check, as it did no better between like cases than predicting no change. On Si its +1/0 levels were on average 0.31 eV too low (28%), and its 0/−1 levels 0.13 eV too high (12%). On SiC those of a C adatom over a second-layer C, which may not be the measured centre, were 2.01 eV too high (62%). On the hollow site, which was tried afterwards, its +1/0 level was 0.43 eV too low (13%), and its 0/−1 level 0.92 eV too high (28%). Against 46 measured levels of main-group defects in bulk crystals, placed in the middle of such stacks' channels, HSE06 gave a value for 43, and was 0.13 eV off on average (7% of the gap). That missed our marks, but beat predicting no change between like cases. Against 24 measured levels of transition metals placed likewise, HSE06 was 0.18 eV off on average (13% of the gap). That passed our check. Against 9 measured levels in insulators, which are less surely assigned, HSE06 gave a value for 7, and was 0.54 eV off on average (8% of the insulator's calculated gap), mostly too low. That missed our marks, but beat predicting no change between like cases. Against 36 measured valence offsets at insulators, HSE06 was 0.73 eV off on average (36% of their size), mostly too low. That missed our marks, but beat predicting no change between like cases. HSE06's isotropic hyperfine couplings were a median of 22% from 9 measured ones. That missed our marks, but beat predicting no change between like cases. For Si₃N₄ on the polar faces of GaN, the HSE06 barrier for holes from amorphous Si₃N₄ into GaN, at its (0001) face, is 0.10 eV (23%) over the median of 4 laboratories' measurements, which span 1.6 eV. For Si₃N₄ on the polar faces of GaN, the HSE06 barrier for holes from GaN into amorphous Si₃N₄, at its (000-1) face, is 0.51 eV (11% of the latter layer's calculated gap) under the median of 2 laboratories' measurements. At the nitride's K centre (a dangling bond on Si with three N behind it), HSE06 had the neutral's spin on that Si, as measured, at 6 of 6 sites, and the measured negative U at 2 of 6 sites (with no value at 1). The mean of its two levels was 1.22 eV too low (27% of the gap). This is no independent check. "}, {"for": ["25%: a vacancy of N, with Al₀.₂₅Ga₀.₇₅N"], "about": "Plane-wave PAW DFT, with waves that fade out about a cutoff of 510 eV and end at 561, the one k-point (¼, ¼, ¼) and 0.01 eV of Gaussian smearing. The meta-GGA r²SCAN and the screened hybrid HSE06 each relaxed all the atoms, at a fixed lattice. The learned potential PET-MAD proposed the forms. Each defect is in its lowest held charge, and a group such as OH is whole unless a note says otherwise. A layer's band edges are calculated apart, in the same functional on a k-mesh, and lined up by the potential at its inner atoms. They are the bulk material's, and lack a thin layer's confinement, though a monolayer's are those of the lone sheet. A crystal's have r²SCAN's shift from spin–orbit coupling, which nothing else has, and a glass's lie in the tails of its bands. Against 10 measured activation energies of H₂'s reaction with dangling bonds and of the H's loss, with zero-point terms, HSE06 was 0.35 eV off on average (16% of their size). That missed our marks, but beat predicting no change between like cases. The others' mean misses were: HISS 0.36 eV (17%), r²SCAN 0.39 eV (18%). At the Si and Ge of a channel, its barriers counted from H₂ in the gas were on average 0.33 eV too low (21%), and its energies to free an H atom 0.48 eV too high (18%). Some of the measured barriers count from H₂ dissolved in the oxide, which could move that first error by 0.1 eV (6%) either way. Those are all in Si, SiGe, SiC or SiO₂, and no other material's, passivant's or step's energy was checked. r²SCAN's anharmonic X–H stretches were on average 2.6% from 12 measured ones, some of them on free surfaces. That failed our check, as it did no better between like cases than predicting no change. Against 10 measured levels of dangling bonds at Si and SiC under SiO₂, HSE06 was 0.58 eV off on average (28% of the gap). That failed our check, as it did no better between like cases than predicting no change. On Si its +1/0 levels were on average 0.31 eV too low (28%), and its 0/−1 levels 0.13 eV too high (12%). On SiC those of a C adatom over a second-layer C, which may not be the measured centre, were 2.01 eV too high (62%). On the hollow site, which was tried afterwards, its +1/0 level was 0.43 eV too low (13%), and its 0/−1 level 0.92 eV too high (28%). Against 46 measured levels of main-group defects in bulk crystals, placed in the middle of such stacks' channels, HSE06 gave a value for 43, and was 0.13 eV off on average (7% of the gap). That missed our marks, but beat predicting no change between like cases. Against 24 measured levels of transition metals placed likewise, HSE06 was 0.18 eV off on average (13% of the gap). That passed our check. Against 9 measured levels in insulators, which are less surely assigned, HSE06 gave a value for 7, and was 0.54 eV off on average (8% of the insulator's calculated gap), mostly too low. That missed our marks, but beat predicting no change between like cases. Against 36 measured valence offsets at insulators, HSE06 was 0.73 eV off on average (36% of their size), mostly too low. That missed our marks, but beat predicting no change between like cases. HSE06's isotropic hyperfine couplings were a median of 22% from 9 measured ones. That missed our marks, but beat predicting no change between like cases. For Si₃N₄ on the polar faces of Al₀.₂₅Ga₀.₇₅N, the HSE06 barrier for holes from Al₀.₂₅Ga₀.₇₅N into amorphous Si₃N₄, at its (0001) face, is 0.83 eV (19% of the latter layer's calculated gap) under one laboratory's measurement. For Si₃N₄ on the polar faces of Al₀.₂₅Ga₀.₇₅N, the HSE06 barrier for electrons from Al₀.₂₅Ga₀.₇₅N into amorphous Si₃N₄, at its (0001) face, is 0.70 eV (94%) over one laboratory's measurement. At the nitride's K centre (a dangling bond on Si with three N behind it), HSE06 had the neutral's spin on that Si, as measured, at 6 of 6 sites, and the measured negative U at 2 of 6 sites (with no value at 1). The mean of its two levels was 1.22 eV too low (27% of the gap). This is no independent check. "}], "members": [{"member": "0%: a vacancy of N, with GaN", "note": "In HSE06 these two charges are never the lowest together. In HSE06's charge +2 the passivant has left the vacancy's neighbours, and bonds only to N1. The vacancy has itself moved or spread, so that charge's energies and levels include a rearrangement. In HSE06's charge +1 the passivant has left the vacancy's neighbours, and bonds only to N244. That charge's energies and levels are those of the open vacancy with the passivant beside it. In HSE06's charge 0 the passivant has left the vacancy's neighbours, and bonds only to N244. That charge's energies and levels are those of the open vacancy with the passivant beside it. This site's other passivants may count from the higher form, so their energies needn't compare with these. Bare: In charge +1, as in the passivated +2, N251 has passed from Si226 to Si192, and Si187 has bonded to Si226. The levels with +1 include that rebonding.", "HSE06": 4.1, "HISS": 4.64, "TASK": 3.6, "r²SCAN": 3.23}, {"member": "25%: a vacancy of N, with Al₀.₂₅Ga₀.₇₅N", "note": "In HSE06 these two charges are never the lowest together. In HSE06's charge +2 the passivant has left the vacancy's neighbours, and bonds only to N1. The vacancy has itself moved or spread, so that charge's energies and levels include a rearrangement. In HSE06's charge +1 the passivant has left the vacancy's neighbours, and bonds only to N244. That charge's energies and levels are those of the open vacancy with the passivant beside it. In HSE06's charge 0 the passivant has left the vacancy's neighbours, and bonds only to N244. That charge's energies and levels are those of the open vacancy with the passivant beside it. This site's other passivants may count from the higher form, so their energies needn't compare with these.", "HSE06": 4.26, "HISS": 4.81, "TASK": 3.76, "r²SCAN": 3.39}], "agreement": {"margin": 0.05, "HISS against HSE06": {"on_each_member's_sign": {"agree": 2, "disagree": 0}, "on_each_pair's_order": {"agree": 1, "disagree": 0}, "mean_difference": 0.545, "mean_absolute_difference_as_percent_of_the_mean_size": 13.0, "mean_absolute_difference_in_changes_between_members_as_percent_of_their_mean_size": 6.2}, "TASK against HSE06": {"on_each_member's_sign": {"agree": 2, "disagree": 0}, "on_each_pair's_order": {"agree": 1, "disagree": 0}, "mean_difference": -0.5, "mean_absolute_difference_as_percent_of_the_mean_size": 12.0, "mean_absolute_difference_in_changes_between_members_as_percent_of_their_mean_size": 0.0}, "r²SCAN against HSE06": {"on_each_member's_sign": {"agree": 2, "disagree": 0}, "on_each_pair's_order": {"agree": 1, "disagree": 0}, "mean_difference": -0.87, "mean_absolute_difference_as_percent_of_the_mean_size": 20.8, "mean_absolute_difference_in_changes_between_members_as_percent_of_their_mean_size": 0.0}}}, {"quantity": "the level +2/0 with the passivant, in eV over the valence edge of the material that each member names", "methods_and_checks": [{"for": ["0%: a vacancy of N, with GaN"], "about": "Plane-wave PAW DFT, with waves that fade out about a cutoff of 510 eV and end at 561, the one k-point (¼, ¼, ¼) and 0.01 eV of Gaussian smearing. The meta-GGA r²SCAN and the screened hybrid HSE06 each relaxed all the atoms, at a fixed lattice. The learned potential PET-MAD proposed the forms. Each defect is in its lowest held charge, and a group such as OH is whole unless a note says otherwise. A layer's band edges are calculated apart, in the same functional on a k-mesh, and lined up by the potential at its inner atoms. They are the bulk material's, and lack a thin layer's confinement, though a monolayer's are those of the lone sheet. A crystal's have r²SCAN's shift from spin–orbit coupling, which nothing else has, and a glass's lie in the tails of its bands. Against 10 measured activation energies of H₂'s reaction with dangling bonds and of the H's loss, with zero-point terms, HSE06 was 0.35 eV off on average (16% of their size). That missed our marks, but beat predicting no change between like cases. The others' mean misses were: HISS 0.36 eV (17%), r²SCAN 0.39 eV (18%). At the Si and Ge of a channel, its barriers counted from H₂ in the gas were on average 0.33 eV too low (21%), and its energies to free an H atom 0.48 eV too high (18%). Some of the measured barriers count from H₂ dissolved in the oxide, which could move that first error by 0.1 eV (6%) either way. Those are all in Si, SiGe, SiC or SiO₂, and no other material's, passivant's or step's energy was checked. r²SCAN's anharmonic X–H stretches were on average 2.6% from 12 measured ones, some of them on free surfaces. That failed our check, as it did no better between like cases than predicting no change. Against 10 measured levels of dangling bonds at Si and SiC under SiO₂, HSE06 was 0.58 eV off on average (28% of the gap). That failed our check, as it did no better between like cases than predicting no change. On Si its +1/0 levels were on average 0.31 eV too low (28%), and its 0/−1 levels 0.13 eV too high (12%). On SiC those of a C adatom over a second-layer C, which may not be the measured centre, were 2.01 eV too high (62%). On the hollow site, which was tried afterwards, its +1/0 level was 0.43 eV too low (13%), and its 0/−1 level 0.92 eV too high (28%). Against 46 measured levels of main-group defects in bulk crystals, placed in the middle of such stacks' channels, HSE06 gave a value for 43, and was 0.13 eV off on average (7% of the gap). That missed our marks, but beat predicting no change between like cases. Against 24 measured levels of transition metals placed likewise, HSE06 was 0.18 eV off on average (13% of the gap). That passed our check. Against 9 measured levels in insulators, which are less surely assigned, HSE06 gave a value for 7, and was 0.54 eV off on average (8% of the insulator's calculated gap), mostly too low. That missed our marks, but beat predicting no change between like cases. Against 36 measured valence offsets at insulators, HSE06 was 0.73 eV off on average (36% of their size), mostly too low. That missed our marks, but beat predicting no change between like cases. HSE06's isotropic hyperfine couplings were a median of 22% from 9 measured ones. That missed our marks, but beat predicting no change between like cases. For Si₃N₄ on the polar faces of GaN, the HSE06 barrier for holes from amorphous Si₃N₄ into GaN, at its (0001) face, is 0.10 eV (23%) over the median of 4 laboratories' measurements, which span 1.6 eV. For Si₃N₄ on the polar faces of GaN, the HSE06 barrier for holes from GaN into amorphous Si₃N₄, at its (000-1) face, is 0.51 eV (11% of the latter layer's calculated gap) under the median of 2 laboratories' measurements. At the nitride's K centre (a dangling bond on Si with three N behind it), HSE06 had the neutral's spin on that Si, as measured, at 6 of 6 sites, and the measured negative U at 2 of 6 sites (with no value at 1). The mean of its two levels was 1.22 eV too low (27% of the gap). This is no independent check. "}, {"for": ["25%: a vacancy of N, with Al₀.₂₅Ga₀.₇₅N"], "about": "Plane-wave PAW DFT, with waves that fade out about a cutoff of 510 eV and end at 561, the one k-point (¼, ¼, ¼) and 0.01 eV of Gaussian smearing. The meta-GGA r²SCAN and the screened hybrid HSE06 each relaxed all the atoms, at a fixed lattice. The learned potential PET-MAD proposed the forms. Each defect is in its lowest held charge, and a group such as OH is whole unless a note says otherwise. A layer's band edges are calculated apart, in the same functional on a k-mesh, and lined up by the potential at its inner atoms. They are the bulk material's, and lack a thin layer's confinement, though a monolayer's are those of the lone sheet. A crystal's have r²SCAN's shift from spin–orbit coupling, which nothing else has, and a glass's lie in the tails of its bands. Against 10 measured activation energies of H₂'s reaction with dangling bonds and of the H's loss, with zero-point terms, HSE06 was 0.35 eV off on average (16% of their size). That missed our marks, but beat predicting no change between like cases. The others' mean misses were: HISS 0.36 eV (17%), r²SCAN 0.39 eV (18%). At the Si and Ge of a channel, its barriers counted from H₂ in the gas were on average 0.33 eV too low (21%), and its energies to free an H atom 0.48 eV too high (18%). Some of the measured barriers count from H₂ dissolved in the oxide, which could move that first error by 0.1 eV (6%) either way. Those are all in Si, SiGe, SiC or SiO₂, and no other material's, passivant's or step's energy was checked. r²SCAN's anharmonic X–H stretches were on average 2.6% from 12 measured ones, some of them on free surfaces. That failed our check, as it did no better between like cases than predicting no change. Against 10 measured levels of dangling bonds at Si and SiC under SiO₂, HSE06 was 0.58 eV off on average (28% of the gap). That failed our check, as it did no better between like cases than predicting no change. On Si its +1/0 levels were on average 0.31 eV too low (28%), and its 0/−1 levels 0.13 eV too high (12%). On SiC those of a C adatom over a second-layer C, which may not be the measured centre, were 2.01 eV too high (62%). On the hollow site, which was tried afterwards, its +1/0 level was 0.43 eV too low (13%), and its 0/−1 level 0.92 eV too high (28%). Against 46 measured levels of main-group defects in bulk crystals, placed in the middle of such stacks' channels, HSE06 gave a value for 43, and was 0.13 eV off on average (7% of the gap). That missed our marks, but beat predicting no change between like cases. Against 24 measured levels of transition metals placed likewise, HSE06 was 0.18 eV off on average (13% of the gap). That passed our check. Against 9 measured levels in insulators, which are less surely assigned, HSE06 gave a value for 7, and was 0.54 eV off on average (8% of the insulator's calculated gap), mostly too low. That missed our marks, but beat predicting no change between like cases. Against 36 measured valence offsets at insulators, HSE06 was 0.73 eV off on average (36% of their size), mostly too low. That missed our marks, but beat predicting no change between like cases. HSE06's isotropic hyperfine couplings were a median of 22% from 9 measured ones. That missed our marks, but beat predicting no change between like cases. For Si₃N₄ on the polar faces of Al₀.₂₅Ga₀.₇₅N, the HSE06 barrier for holes from Al₀.₂₅Ga₀.₇₅N into amorphous Si₃N₄, at its (0001) face, is 0.83 eV (19% of the latter layer's calculated gap) under one laboratory's measurement. For Si₃N₄ on the polar faces of Al₀.₂₅Ga₀.₇₅N, the HSE06 barrier for electrons from Al₀.₂₅Ga₀.₇₅N into amorphous Si₃N₄, at its (0001) face, is 0.70 eV (94%) over one laboratory's measurement. At the nitride's K centre (a dangling bond on Si with three N behind it), HSE06 had the neutral's spin on that Si, as measured, at 6 of 6 sites, and the measured negative U at 2 of 6 sites (with no value at 1). The mean of its two levels was 1.22 eV too low (27% of the gap). This is no independent check. "}], "members": [{"member": "0%: a vacancy of N, with GaN", "note": "In HSE06's charge +2 the passivant has left the vacancy's neighbours, and bonds only to N1. The vacancy has itself moved or spread, so that charge's energies and levels include a rearrangement. In HSE06's charge +1 the passivant has left the vacancy's neighbours, and bonds only to N244. That charge's energies and levels are those of the open vacancy with the passivant beside it. In HSE06's charge 0 the passivant has left the vacancy's neighbours, and bonds only to N244. That charge's energies and levels are those of the open vacancy with the passivant beside it. This site's other passivants may count from the higher form, so their energies needn't compare with these. Bare: In charge +1, as in the passivated +2, N251 has passed from Si226 to Si192, and Si187 has bonded to Si226. The levels with +1 include that rebonding.", "HSE06": 2.64, "HISS": 3.06, "TASK": 2.22, "r²SCAN": 1.99}, {"member": "25%: a vacancy of N, with Al₀.₂₅Ga₀.₇₅N", "note": "In HSE06's charge +2 the passivant has left the vacancy's neighbours, and bonds only to N1. The vacancy has itself moved or spread, so that charge's energies and levels include a rearrangement. In HSE06's charge +1 the passivant has left the vacancy's neighbours, and bonds only to N244. That charge's energies and levels are those of the open vacancy with the passivant beside it. In HSE06's charge 0 the passivant has left the vacancy's neighbours, and bonds only to N244. That charge's energies and levels are those of the open vacancy with the passivant beside it. This site's other passivants may count from the higher form, so their energies needn't compare with these.", "HSE06": 2.83, "HISS": 3.26, "TASK": 2.41, "r²SCAN": 2.17}], "agreement": {"margin": 0.05, "HISS against HSE06": {"on_each_member's_sign": {"agree": 2, "disagree": 0}, "on_each_pair's_order": {"agree": 1, "disagree": 0}, "mean_difference": 0.425, "mean_absolute_difference_as_percent_of_the_mean_size": 15.5, "mean_absolute_difference_in_changes_between_members_as_percent_of_their_mean_size": 5.3}, "TASK against HSE06": {"on_each_member's_sign": {"agree": 2, "disagree": 0}, "on_each_pair's_order": {"agree": 1, "disagree": 0}, "mean_difference": -0.42, "mean_absolute_difference_as_percent_of_the_mean_size": 15.4, "mean_absolute_difference_in_changes_between_members_as_percent_of_their_mean_size": 0.0}, "r²SCAN against HSE06": {"on_each_member's_sign": {"agree": 2, "disagree": 0}, "on_each_pair's_order": {"agree": 1, "disagree": 0}, "mean_difference": -0.655, "mean_absolute_difference_as_percent_of_the_mean_size": 23.9, "mean_absolute_difference_in_changes_between_members_as_percent_of_their_mean_size": 5.3}}}, {"quantity": "the level +1/0 with the passivant, in eV over the valence edge of the material that each member names", "methods_and_checks": [{"for": ["0%: a vacancy of N, with GaN"], "about": "Plane-wave PAW DFT, with waves that fade out about a cutoff of 510 eV and end at 561, the one k-point (¼, ¼, ¼) and 0.01 eV of Gaussian smearing. The meta-GGA r²SCAN and the screened hybrid HSE06 each relaxed all the atoms, at a fixed lattice. The learned potential PET-MAD proposed the forms. Each defect is in its lowest held charge, and a group such as OH is whole unless a note says otherwise. A layer's band edges are calculated apart, in the same functional on a k-mesh, and lined up by the potential at its inner atoms. They are the bulk material's, and lack a thin layer's confinement, though a monolayer's are those of the lone sheet. A crystal's have r²SCAN's shift from spin–orbit coupling, which nothing else has, and a glass's lie in the tails of its bands. Against 10 measured activation energies of H₂'s reaction with dangling bonds and of the H's loss, with zero-point terms, HSE06 was 0.35 eV off on average (16% of their size). That missed our marks, but beat predicting no change between like cases. The others' mean misses were: HISS 0.36 eV (17%), r²SCAN 0.39 eV (18%). At the Si and Ge of a channel, its barriers counted from H₂ in the gas were on average 0.33 eV too low (21%), and its energies to free an H atom 0.48 eV too high (18%). Some of the measured barriers count from H₂ dissolved in the oxide, which could move that first error by 0.1 eV (6%) either way. Those are all in Si, SiGe, SiC or SiO₂, and no other material's, passivant's or step's energy was checked. r²SCAN's anharmonic X–H stretches were on average 2.6% from 12 measured ones, some of them on free surfaces. That failed our check, as it did no better between like cases than predicting no change. Against 10 measured levels of dangling bonds at Si and SiC under SiO₂, HSE06 was 0.58 eV off on average (28% of the gap). That failed our check, as it did no better between like cases than predicting no change. On Si its +1/0 levels were on average 0.31 eV too low (28%), and its 0/−1 levels 0.13 eV too high (12%). On SiC those of a C adatom over a second-layer C, which may not be the measured centre, were 2.01 eV too high (62%). On the hollow site, which was tried afterwards, its +1/0 level was 0.43 eV too low (13%), and its 0/−1 level 0.92 eV too high (28%). Against 46 measured levels of main-group defects in bulk crystals, placed in the middle of such stacks' channels, HSE06 gave a value for 43, and was 0.13 eV off on average (7% of the gap). That missed our marks, but beat predicting no change between like cases. Against 24 measured levels of transition metals placed likewise, HSE06 was 0.18 eV off on average (13% of the gap). That passed our check. Against 9 measured levels in insulators, which are less surely assigned, HSE06 gave a value for 7, and was 0.54 eV off on average (8% of the insulator's calculated gap), mostly too low. That missed our marks, but beat predicting no change between like cases. Against 36 measured valence offsets at insulators, HSE06 was 0.73 eV off on average (36% of their size), mostly too low. That missed our marks, but beat predicting no change between like cases. HSE06's isotropic hyperfine couplings were a median of 22% from 9 measured ones. That missed our marks, but beat predicting no change between like cases. For Si₃N₄ on the polar faces of GaN, the HSE06 barrier for holes from amorphous Si₃N₄ into GaN, at its (0001) face, is 0.10 eV (23%) over the median of 4 laboratories' measurements, which span 1.6 eV. For Si₃N₄ on the polar faces of GaN, the HSE06 barrier for holes from GaN into amorphous Si₃N₄, at its (000-1) face, is 0.51 eV (11% of the latter layer's calculated gap) under the median of 2 laboratories' measurements. At the nitride's K centre (a dangling bond on Si with three N behind it), HSE06 had the neutral's spin on that Si, as measured, at 6 of 6 sites, and the measured negative U at 2 of 6 sites (with no value at 1). The mean of its two levels was 1.22 eV too low (27% of the gap). This is no independent check. "}, {"for": ["25%: a vacancy of N, with Al₀.₂₅Ga₀.₇₅N"], "about": "Plane-wave PAW DFT, with waves that fade out about a cutoff of 510 eV and end at 561, the one k-point (¼, ¼, ¼) and 0.01 eV of Gaussian smearing. The meta-GGA r²SCAN and the screened hybrid HSE06 each relaxed all the atoms, at a fixed lattice. The learned potential PET-MAD proposed the forms. Each defect is in its lowest held charge, and a group such as OH is whole unless a note says otherwise. A layer's band edges are calculated apart, in the same functional on a k-mesh, and lined up by the potential at its inner atoms. They are the bulk material's, and lack a thin layer's confinement, though a monolayer's are those of the lone sheet. A crystal's have r²SCAN's shift from spin–orbit coupling, which nothing else has, and a glass's lie in the tails of its bands. Against 10 measured activation energies of H₂'s reaction with dangling bonds and of the H's loss, with zero-point terms, HSE06 was 0.35 eV off on average (16% of their size). That missed our marks, but beat predicting no change between like cases. The others' mean misses were: HISS 0.36 eV (17%), r²SCAN 0.39 eV (18%). At the Si and Ge of a channel, its barriers counted from H₂ in the gas were on average 0.33 eV too low (21%), and its energies to free an H atom 0.48 eV too high (18%). Some of the measured barriers count from H₂ dissolved in the oxide, which could move that first error by 0.1 eV (6%) either way. Those are all in Si, SiGe, SiC or SiO₂, and no other material's, passivant's or step's energy was checked. r²SCAN's anharmonic X–H stretches were on average 2.6% from 12 measured ones, some of them on free surfaces. That failed our check, as it did no better between like cases than predicting no change. Against 10 measured levels of dangling bonds at Si and SiC under SiO₂, HSE06 was 0.58 eV off on average (28% of the gap). That failed our check, as it did no better between like cases than predicting no change. On Si its +1/0 levels were on average 0.31 eV too low (28%), and its 0/−1 levels 0.13 eV too high (12%). On SiC those of a C adatom over a second-layer C, which may not be the measured centre, were 2.01 eV too high (62%). On the hollow site, which was tried afterwards, its +1/0 level was 0.43 eV too low (13%), and its 0/−1 level 0.92 eV too high (28%). Against 46 measured levels of main-group defects in bulk crystals, placed in the middle of such stacks' channels, HSE06 gave a value for 43, and was 0.13 eV off on average (7% of the gap). That missed our marks, but beat predicting no change between like cases. Against 24 measured levels of transition metals placed likewise, HSE06 was 0.18 eV off on average (13% of the gap). That passed our check. Against 9 measured levels in insulators, which are less surely assigned, HSE06 gave a value for 7, and was 0.54 eV off on average (8% of the insulator's calculated gap), mostly too low. That missed our marks, but beat predicting no change between like cases. Against 36 measured valence offsets at insulators, HSE06 was 0.73 eV off on average (36% of their size), mostly too low. That missed our marks, but beat predicting no change between like cases. HSE06's isotropic hyperfine couplings were a median of 22% from 9 measured ones. That missed our marks, but beat predicting no change between like cases. For Si₃N₄ on the polar faces of Al₀.₂₅Ga₀.₇₅N, the HSE06 barrier for holes from Al₀.₂₅Ga₀.₇₅N into amorphous Si₃N₄, at its (0001) face, is 0.83 eV (19% of the latter layer's calculated gap) under one laboratory's measurement. For Si₃N₄ on the polar faces of Al₀.₂₅Ga₀.₇₅N, the HSE06 barrier for electrons from Al₀.₂₅Ga₀.₇₅N into amorphous Si₃N₄, at its (0001) face, is 0.70 eV (94%) over one laboratory's measurement. At the nitride's K centre (a dangling bond on Si with three N behind it), HSE06 had the neutral's spin on that Si, as measured, at 6 of 6 sites, and the measured negative U at 2 of 6 sites (with no value at 1). The mean of its two levels was 1.22 eV too low (27% of the gap). This is no independent check. "}], "members": [{"member": "0%: a vacancy of N, with GaN", "note": "In HSE06 these two charges are never the lowest together. In HSE06's charge +2 the passivant has left the vacancy's neighbours, and bonds only to N1. The vacancy has itself moved or spread, so that charge's energies and levels include a rearrangement. In HSE06's charge +1 the passivant has left the vacancy's neighbours, and bonds only to N244. That charge's energies and levels are those of the open vacancy with the passivant beside it. In HSE06's charge 0 the passivant has left the vacancy's neighbours, and bonds only to N244. That charge's energies and levels are those of the open vacancy with the passivant beside it. This site's other passivants may count from the higher form, so their energies needn't compare with these. Bare: In charge +1, as in the passivated +2, N251 has passed from Si226 to Si192, and Si187 has bonded to Si226. The levels with +1 include that rebonding.", "HSE06": 1.17, "HISS": 1.48, "TASK": 0.84, "r²SCAN": 0.74}, {"member": "25%: a vacancy of N, with Al₀.₂₅Ga₀.₇₅N", "note": "In HSE06 these two charges are never the lowest together. In HSE06's charge +2 the passivant has left the vacancy's neighbours, and bonds only to N1. The vacancy has itself moved or spread, so that charge's energies and levels include a rearrangement. In HSE06's charge +1 the passivant has left the vacancy's neighbours, and bonds only to N244. That charge's energies and levels are those of the open vacancy with the passivant beside it. In HSE06's charge 0 the passivant has left the vacancy's neighbours, and bonds only to N244. That charge's energies and levels are those of the open vacancy with the passivant beside it. This site's other passivants may count from the higher form, so their energies needn't compare with these.", "HSE06": 1.39, "HISS": 1.72, "TASK": 1.07, "r²SCAN": 0.96}], "agreement": {"margin": 0.05, "HISS against HSE06": {"on_each_member's_sign": {"agree": 2, "disagree": 0}, "on_each_pair's_order": {"agree": 1, "disagree": 0}, "mean_difference": 0.32, "mean_absolute_difference_as_percent_of_the_mean_size": 25.0, "mean_absolute_difference_in_changes_between_members_as_percent_of_their_mean_size": 9.1}, "TASK against HSE06": {"on_each_member's_sign": {"agree": 2, "disagree": 0}, "on_each_pair's_order": {"agree": 1, "disagree": 0}, "mean_difference": -0.325, "mean_absolute_difference_as_percent_of_the_mean_size": 25.4, "mean_absolute_difference_in_changes_between_members_as_percent_of_their_mean_size": 4.5}, "r²SCAN against HSE06": {"on_each_member's_sign": {"agree": 2, "disagree": 0}, "on_each_pair's_order": {"agree": 1, "disagree": 0}, "mean_difference": -0.43, "mean_absolute_difference_as_percent_of_the_mean_size": 33.6, "mean_absolute_difference_in_changes_between_members_as_percent_of_their_mean_size": 0.0}}}]}